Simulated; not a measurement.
{"formula": "Nb6RuAu", "space_group": "Pm-3", "property": "orbital make-up of the electronic states", "method": {"name": "r²SCAN, with Löwdin's projections of the states", "program": "our DFT code", "known_error": "In our tests on 61 crystals, our DFT code and VASP agreed within 0.05 eV on a centre and 1 point on a share nine times in ten, but another choice of orbitals often changes a share by 10 to 60% of itself, and typically moves a centre by 0.1 eV, or by 0.3 for an early metal's d and 0.7 for a metal's p."}, "notes": ["Our DFT code projects the states on free atoms' orbitals, made orthogonal by Löwdin's method, and our own script averages over energy, so counts and shares are approximate.", "A shell's centre is the mean energy of the middle 80% of its filled states, over all its element's atoms, and its marks are the means around their 10% and 90% points. Its count includes its share of the bonds, so a formally empty shell has one too.", "Energies are from the Fermi level, and states are counted down to −12 eV, or −17 for Nb 4d. A shell may have gaps between its marks, so its centre is a mean and needn't be a level. Weight in a distant band can pull a mark far out, and the centre too.", "Densities of states are of both spins, and are converged to about 5%, except beside narrow peaks and in dips. Those at the Fermi level are averaged over about 0.1 eV, so beside a steep edge they take in its tail.", "The rest of the states lies in shells that aren't named, such as most elements' outer s, or in no orbital, as between the atoms. Most metals' empty p shells aren't projected on, so their neighbours' counts and shares take in part of that weight.", "These states are calculated without spin–orbit coupling, which would split Au 5d."], "values": {"filled_shells": {"Nb 4d": {"electrons_per_atom": 4.2, "centre_eV": -2.1, "lower_mark_eV": -4.5, "upper_mark_eV": -0.5}, "Ru 4d": {"electrons_per_atom": 7.2, "centre_eV": -2.68, "lower_mark_eV": -3.8, "upper_mark_eV": -1.0}, "Au 5d": {"electrons_per_atom": 9.4, "centre_eV": -5.76, "lower_mark_eV": -6.0, "upper_mark_eV": -4.1}}, "states_at_the_fermi_level_per_eV_per_atom": 0.62, "mean_states_per_eV_per_atom_in_ranges_from_the_fermi_level": {"−1.5 to 0 eV": 1.03, "−0.3 to 0 eV": 0.69, "0 to 0.3 eV": 0.71, "0 to 1.5 eV": 0.88}, "shares_at_the_fermi_level_percent": {"Nb 4d": 82, "Au 5d": 5, "Ru 4d": 5, "the rest": 7}, "states_at_the_fermi_level_per_eV_per_atom_of_its_element": {"Nb 4d": 0.67, "Ru 4d": 0.27, "Au 5d": 0.27}}, "structure": {"cell": {"a": 5.178}, "sites": [["Nb", "6f", 0.2449, 0, 0.5], ["Ru", "1a", 0, 0, 0], ["Au", "1b", 0.5, 0.5, 0.5]], "relaxed_in": "r²SCAN", "starting_structure": "a calculated one, made by putting other elements into a structure from the Materials Project or the Crystallography Open Database and relaxing it with the learned potential PET-OMat"}, "ground_state": {"method": "r²SCAN", "program": "our DFT code", "energy_above_hull_meV_per_atom": 0, "magnetic_order": "none"}, "notes_on_the_results": {"notes": ["Within 1.5 eV of the Fermi level the density of states, per eV and atom and averaged over about 0.1 eV, is highest (1.43) at −1.40 eV. It stays above half of that from −2.28 to −0.18 eV, which reaches beyond those 1.5 eV. Within 1.5 eV of the Fermi level it is lowest (0.49) at the upper end of that range."]}, "run_times": {"this_property": ["Our DFT code, r²SCAN single point with density of states (8 atoms, 7×7×7 k-mesh, 13×13×13 k-mesh for the density of states): 22 s on 4 vCPUs (AMD EPYC)."]}}